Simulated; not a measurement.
{"formula": "La4AuIn12", "space_group": "Im-3m", "property": "relaxed structure and formation energy", "method": {"name": "r²SCAN", "program": "dft", "known_error": "On alloys and other crystals with few anions or none in our tests, it missed measured formation enthalpies by 0.05 eV per atom and volumes by 1.5% on average. Its competing phases and elements may have used any of our builds. Put on one zero, their energies agreed within 0.13 meV per atom in nine of ten, but about one magnetic run in fifty ended in another state."}, "notes": ["A learned potential took the relaxation's first steps, and DFT finished it. No distortion of lower symmetry was looked for, except any that an order of spins or orbitals brings, so the crystal may be unstable against one.", "The values with spin–orbit coupling rest on a further run, with no atom moved. All the others leave it out.", "The hull is built from a list of measured and predicted phases of these elements, in the same method. Most of those were relaxed by a learned potential and then loosely by DFT, which in a few left the potential's cell as it was.", "In our tests the cohesive energies of 22 transition metals missed by 0.4 eV per atom on average, and a compound carries its elements' errors in proportion.", "The states at the Fermi level are averaged over about 0.1 eV.", "A label such as In1 counts that element's sites, in the structure's order.", "The formation energy is relative to double hcp La, fcc Au and tetragonal In.", "Our list of phases has no other structure of this formula, so none was compared."], "structure": {"cell": {"a": 9.641}, "sites": [["La", "8c", 0.25, 0.25, 0.25], ["Au", "2a", 0, 0, 0], ["In", "12d", 0.25, 0, 0.5], ["In", "12e", 0.2926, 0, 0]], "relaxed_in": "r²SCAN", "before_relaxation": {"source": "a calculated one from the Alexandria database", "space_group": "Im-3m", "cell": {"a": 9.69}, "sites": [["La", "8c", 0.25, 0.25, 0.25], ["Au", "2a", 0, 0, 0], ["In", "12d", 0.25, 0, 0.5], ["In", "12e", 0.2912, 0, 0]]}}, "values": {"formation_energy_eV_per_atom": -0.593, "energy_above_hull_meV_per_atom": 11, "cohesive_energy_eV_per_atom": 3.41, "band_gap_eV": 0.0, "states_at_fermi_level_per_eV_per_atom": 0.43, "unenhanced_sommerfeld_coefficient_mJ_per_K2_per_mol_of_atoms": 1.03, "density_g_per_cm3": 7.9, "volume_Å3_per_atom": 26.35, "magnetic_order": "none", "formation_energy_with_spin_orbit_eV_per_atom": -0.599, "band_gap_with_spin_orbit_eV": 0.0, "states_at_fermi_level_with_spin_orbit_per_eV_per_atom": 0.44, "dimensions_of_bonding": 3, "is_polar": false, "nearest_neighbours_Å": {"Au–In": 2.82, "In–In": 3.13, "La–In": 3.41}, "neighbours": {"La": "12 In (6 at 3.41 and 6 at 3.43 Å) [cuboctahedron]", "Au": "6 In at 2.82 Å [octahedron]", "In1": "8 In (4 at 3.13 and 4 at 3.41 Å) and 4 La at 3.41 Å [cuboctahedron]", "In2": "1 Au at 2.82 Å, 4 In at 3.13 Å and 4 La at 3.43 Å"}, "lowest_mixture_of_other_formulas": [{"formula": "LaIn3", "space_group": "P6_3/mmc", "share_of_atoms": 0.8, "formation_energy_eV_per_atom": -0.598, "structure_is_by_analogy": true}, {"formula": "La2Au3In5", "space_group": "Cmc2_1", "share_of_atoms": 0.118, "formation_energy_eV_per_atom": -0.676, "structure_is_from": "Alexandria"}, {"formula": "LaAu2In4", "space_group": "Pnma", "share_of_atoms": 0.082, "formation_energy_eV_per_atom": -0.563, "structure_is_from": "the Materials Project"}], "energy_above_that_mixture_meV_per_atom": 11}, "notes_on_the_results": {"notes": ["The relaxed crystal is itself among the listed phases, one from Alexandria.", "No lower state came from starting with parallel or opposed spins."]}, "run_times": {"relaxation_and_ground_state": ["The learned potential PET-MAD, first guess at the structure, which DFT may not use (17 atoms): 11 s on 4 vCPUs (AMD EPYC).", "r²SCAN single point, 6 runs (17 atoms): from 11 s (5×5×5 k-mesh, light settings) to 24 s (5×5×5 k-mesh, spin-polarised, light settings) on 4 vCPUs (AMD EPYC), summing to 1.7 min.", "r²SCAN single point, 3 runs (spin-polarised, light settings): from 18 s to 25 s (both of those: 34 atoms, 54 k-points) on 16 vCPUs (AMD EPYC), summing to 66 s.", "r²SCAN relaxation (17 atoms, 5×5×5 k-mesh, 5 steps): 12 s on 16 vCPUs (AMD EPYC).", "r²SCAN single point with band energies (17 atoms, 5×5×5 k-mesh, bands at 29 k-points): 12 s on 16 vCPUs (AMD EPYC).", "r²SCAN single point with density of states (17 atoms, 4×4×4 k-mesh, 8×8×8 k-mesh for the density of states): 11 s on 16 vCPUs (AMD EPYC).", "r²SCAN+SOC single point with density of states (17 atoms, 4×4×4 k-mesh, 8×8×8 k-mesh for the density of states): 33 s on 16 vCPUs (AMD EPYC).", "Together these used 43 vCPU-minutes."]}}